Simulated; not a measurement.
{"formula": "Ca2Cu7In12", "space_group": "P-3", "property": "electric field gradients and quadrupole couplings", "method": {"name": "r²SCAN", "program": "dft", "known_error": "In our tests on 74 crystals, 83 quadrupole couplings of various elements lay typically 10% from the measured ones, and within 25% four times in five, though small ones can be far off."}, "notes": ["The gradients are for atoms at rest. Vzz is the tensor's principal value of largest size. A coupling is the size of eQVzz/h, for the isotope's tabulated quadrupole moment Q (Stone, IAEA, INDC(NDS)-0833, 2021). A site's number counts its element's sites in the structure's order.", "Spin–orbit coupling is left out, which can move the gradients at and beside In. In our tests it moved some heavy elements' by next to nothing, and Bi's in Bi₂Se₃ by over half.", "At Ca, In1 and In2, a coarser mesh of k-points may change the gradient by up to a quarter, or by 0.04 × 10²¹ V/m² where it is small."], "caution": "Some of these results are doubtful; see the notes after them.", "structure": {"cell": {"a": 10.856, "c": 4.244}, "sites": [["Ca", "2d", "1/3", "2/3", 0.2385], ["Cu", "1a", 0, 0, 0], ["Cu", "6g", 0.1242, 0.4134, 0.7426], ["In", "6g", 0.0585, 0.6165, 0.7493], ["In", "6g", 0.1151, 0.8518, 0.2476]], "relaxed_in": "r²SCAN", "starting_structure": "a calculated one from the Alexandria database"}, "values": {"sites": {"Ca": {"Vzz_1e21_V_per_m2": -1.25, "asymmetry": 0.0, "isotope": "43Ca", "quadrupole_coupling_size_MHz": 1.23, "highest_NQR_line_MHz": 0.264}, "Cu1": {"Vzz_1e21_V_per_m2": 2.58, "asymmetry": 0.0, "Vzz_axis": "along c", "isotope": "63Cu", "quadrupole_coupling_size_MHz": 13.8, "highest_NQR_line_MHz": 6.88}, "Cu2": {"Vzz_1e21_V_per_m2": -1.29, "asymmetry": 0.62, "Vzz_axis": "towards a neighbouring In", "isotope": "63Cu", "quadrupole_coupling_size_MHz": 6.85, "highest_NQR_line_MHz": 3.64}, "In1": {"Vzz_1e21_V_per_m2": 5.96, "asymmetry": 0.66, "isotope": "115In", "quadrupole_coupling_size_MHz": 111, "highest_NQR_line_MHz": 17.9}, "In2": {"Vzz_1e21_V_per_m2": 5.94, "asymmetry": 0.95, "isotope": "115In", "quadrupole_coupling_size_MHz": 111, "highest_NQR_line_MHz": 17.1}}}, "ground_state": {"method": "r²SCAN", "program": "dft", "energy_above_hull_meV_per_atom": 73, "magnetic_order": "none"}, "notes_on_the_results": {"notes": ["At Cu1, a coarser mesh of k-points changes the gradient by 8%.", "At Cu2, a coarser mesh of k-points changes the gradient by 14%.", "By Löwdin's projections, Cu1's d orbitals hold 9.75 electrons, and dxy + dx²−y² − (dxz + dyz)/2 − dz² is −0.06, with z along the axis of Vzz; Cu2's d orbitals hold 9.76 electrons, and dxy + dx²−y² − (dxz + dyz)/2 − dz² is +0.01, with z along the axis of Vzz. These counts move charge from anions to cations, so they compare only between sites with like neighbours, and to about 0.03 electron. A positive imbalance makes Vzz more positive, but uneven p orbitals, which aren't counted, often outweigh it.", "Where the asymmetry is near 1, Vzz's sign and axis say little."]}, "run_times": {"this_property": ["r²SCAN single point with electric field gradients, 2 runs (21 atoms): 32 s (300 k-points) and 55 s (468 k-points) on 16 vCPUs (Intel Xeon).", "r²SCAN single point (21 atoms, 300 k-points): 75 s on 16 vCPUs (Intel Xeon).", "Together these used 43 vCPU-minutes."]}}